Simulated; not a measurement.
{"molecule": "SnCl3(OtBu)", "what": "The cross section and rate for the ionisation of (tert-butoxo)trichlorotin by electrons, with its polarisability, in the gas", "formula": "C4H9Cl3OSn", "ligands": {"OtBu": "tert-butoxo"}, "about": "Each species is calculated as one molecule in vacuum, in its lowest form found. Molecules are chosen to fill series, and some have never been made.", "series": ["The ions of MCl3(OtBu), in the gas", "The ions of SnCl3X, in the gas", "The ions of SnClₙ(OtBu), in the gas", "The ions of SnCl₄₋ₙ(OtBu)ₙ, in the gas"], "method": {"structure": "The lowest form found of the neutral, a singlet, from starts that the learned potential OrbMol-v2 proposed. It was relaxed in ωB97X-D3(BJ), in PySCF.", "cross_section": "The binary-encounter-Bethe (BEB) model of Kim and Rudd (Phys. Rev. A 50, 3954), a formula with no fitted constant, on the binding and kinetic energies of Hartree–Fock orbitals from PySCF 2.15.1. Those are in def2-TZVP. The level with the largest share (72%) of the orbital that ωB97X-D3(BJ)'s ion lacks is moved to ωB97M-V's vertical ionisation energy, as is any that lies above that, and the others keep Hartree–Fock's energies, which are often too deep. The rates depend strongly on those levels, so they're rougher than the peak. It's the total over all the ions that a collision gives, but leaves out excitation followed by autoionisation. Orbitals of like energies are listed together. Atoms beyond Ne have that basis uncontracted, and SBKJC core potentials, after Huo and Kim (Chem. Phys. Lett. 319, 576). Ionisation from those cores is left out.", "on_G₀W₀'s_levels": "The same sum, on ωB97X-D3(BJ)'s orbitals in that basis, with their binding energies from PySCF's G₀W₀ (density-fitted, by analytic continuation), and with no level moved. Each estimates a band of the photoelectron spectrum, without spin–orbit coupling, though beyond about 20 eV a real band often breaks up into satellites. Levels that DFT puts deeper than 40 eV only keep DFT's energies, and are marked so. A level's make-up is Löwdin's, in the free atoms' orbitals.", "dipole_and_polarisability": "ωB97M-V without its VV10 term, in PySCF, with all electrons in x2c-TZVPPall and diffuse functions. The polarisability is the electronic part alone, from the dipole in small static fields."}, "checks_against_measurements": ["On 13 measured peak cross sections of main-group molecules (etchants, CO2 and halides of Si, Ga, Ge and Sn), BEB on Hartree–Fock's levels is off by a mean of 1.54 Å² (20.6%), and it misses the limits that were set beforehand (20% in values, 50% in their differences, and 85% of those with the right sign). Its mean signed error is -9.8%, and its largest is 3.71 Å². Its differences between related molecules are 38% off, and 10 of the 11 that are clearly not zero have the right sign. On those 13, BEB on G₀W₀'s levels is off by 22.7%, and misses the limits too. On 7 more (alcohols, oxides of nitrogen and C2H2), which are too few to judge, the two are off by 12.5% and 20.6%, or 16.1% and 19.5% with a rough value for SiMe4.", "The rates, and the cross sections away from the peak, aren't checked.", "On 240 measured photoelectron bands up to 20 eV, of 50 small closed-shell molecules with no metal (matched in order), G₀W₀ is off by a mean of 0.24 eV (1.6%) and at most 1.0 eV, which passes the limit of 3% that was set beforehand. On 58 measured first bands of closed shells, many with heavy atoms, G₀W₀ is off by a mean of 0.15 eV (1.3%) and at most 0.5 eV, which passes the limit of 3% that was set beforehand. Radicals' aren't checked.", "On 16 measured polarisabilities (of hydrides, halides, three metallocenes and OsO4), ωB97M-V is off by a mean of 0.31 Å³ (3.6%), which passes the limit of 6% that was set beforehand, as do its trends. It had no case like this one, so this counts as unchecked."], "vertical_ionisation_energy_eV": {"ωB97M-V": 10.34, "PBE0-D3(BJ)": 10.12, "r²SCAN-D4": 9.9, "B2GP-PLYP-D3(BJ)": 10.49}, "Hartree–Fock_orbitals_[binding_eV,kinetic_eV,electrons]": [[12.2, 46.8, 2, "moved to the ionisation energy"], [12.3, 44.7, 2], [12.9, 24.2, 6], [13.3, 23.9, 4], [13.5, 27.9, 2], [14.1, 35.9, 4], [14.4, 28.2, 4], [14.7, 24.1, 2], [14.9, 26.9, 2], [15.6, 28.9, 4], [17.0, 25.1, 2], [17.4, 31.5, 4], [18.6, 28.2, 2], [21.2, 39.7, 2], [25.9, 34.8, 4], [29.2, 40.0, 2], [29.7, 15.0, 4], [30.4, 13.6, 2], [36.5, 66.8, 2], [306.1, 435.9, 8], [559.7, 794.5, 2]], "BEB_cross_section_Å²": {"12 eV": 0.161, "15 eV": 1.7, "20 eV": 6.96, "30 eV": 14.7, "50 eV": 21.5, "70 eV": 23.0, "100 eV": 22.5, "200 eV": 17.9, "500 eV": 10.4, "1000 eV": 6.31}, "its_peak": {"eV": 76, "Å²": 23.1}, "BEB_rate_coefficient_for_Maxwellian_electrons_m³_per_s": {"kT = 2 eV": {"value": 2.5e-16, "with_the_methods'_highest_and_lowest_ionisation_energies": [2.5e-16, 2.8e-16]}, "kT = 3 eV": {"value": 2.8e-15, "with_the_methods'_highest_and_lowest_ionisation_energies": [2.8e-15, 3e-15]}, "kT = 5 eV": {"value": 2.3e-14, "with_the_methods'_highest_and_lowest_ionisation_energies": [2.3e-14, 2.4e-14]}, "kT = 10 eV": {"value": 1.4e-13, "with_the_methods'_highest_and_lowest_ionisation_energies": [1.4e-13, 1.4e-13]}}, "on_G₀W₀'s_levels": {"G₀W₀_levels_[binding_eV,kinetic_eV,electrons,make-up]": [[10.8, 53.9, 2, "58% O 2p, 27% C 2p"], [11.2, 47.8, 2, "40% O 2p, 32% C 2p"], [12.1, 24.5, 6, "97% Cl 3p"], [12.4, 24.5, 4, "92% Cl 3p"], [12.6, 29.7, 2, "66% Cl 3p"], [13.0, 34.9, 4, "48% C 2p, 26% H 1s"], [13.6, 28.9, 2, "55% C 2p, 40% H 1s"], [13.6, 31.0, 2, "33% Cl 3p, 30% C 2p"], [13.9, 24.2, 4, "57% Cl 3p"], [14.5, 29.3, 2, "45% C 2p, 26% H 1s"], [14.6, 26.3, 2, "42% C 2p, 23% H 1s"], [15.9, 28.7, 4, "55% C 2p, 20% H 1s"], [16.2, 30.8, 2, "45% C 2p"], [17.1, 27.9, 2, "26% Cl 3p, 24% C 2p"], [19.1, 39.0, 2, "26% O 2p"], [22.9, 35.6, 4, "47% C 2s, 32% H 1s"], [25.1, 14.9, 4, "88% Cl 3s"], [25.3, 42.3, 2, "50% C 2s"], [25.8, 13.6, 2, "79% Cl 3s"], [30.7, 65.9, 2, "61% O 2s"], [280.1, 435.5, 8, "99% C 1s", "DFT's"], [523.3, 793.9, 2, "100% O 1s", "DFT's"]], "BEB_cross_section_Å²": {"12 eV": 0.163, "15 eV": 2.79, "20 eV": 8.97, "30 eV": 17.7, "50 eV": 24.7, "70 eV": 26.1, "100 eV": 25.3, "200 eV": 19.8, "500 eV": 11.5, "1000 eV": 6.91}, "its_peak": {"eV": 72, "Å²": 26.1}, "BEB_rate_coefficient_for_Maxwellian_electrons_m³_per_s": {"kT = 2 eV": 3.7e-16, "kT = 3 eV": 3.9e-15, "kT = 5 eV": 3e-14, "kT = 10 eV": 1.7e-13}, "agreement": "Its first level, at 10.78 eV, is 4% above ωB97M-V's vertical ionisation energy. Its peak is 13% above that on Hartree–Fock's levels, and its rate at kT = 3 eV is 38% above theirs."}, "in_ωB97M-V": {"dipole_moment_D": 2.63, "mean_polarisability_Å³": 19.6}, "atoms_in_ωB97X-D3(BJ)_Å": "Sn 0.000 0.000 0.000; Cl 2.027 -0.223 -1.036; Cl -0.421 2.220 0.287; Cl 0.165 -0.982 2.064; C -2.684 -2.480 -0.076; C -1.777 -2.063 -1.234; C -0.506 -2.912 -1.274; C -2.520 -2.142 -2.567; O -1.444 -0.662 -1.075; H -3.572 -1.831 -0.040; H -3.016 -3.522 -0.198; H -2.155 -2.400 0.887; H 0.036 -2.869 -0.313; H -0.752 -3.970 -1.454; H 0.166 -2.571 -2.076; H -2.852 -3.174 -2.764; H -3.403 -1.487 -2.547; H -1.865 -1.818 -3.390", "run_times": ["ωB97X-D3(BJ) relaxations of a neutral species, with its vibrations, and its single points in four functionals and with spin–orbit coupling, and its ions at that structure, its Hartree–Fock orbitals and its dipole in small fields, in PySCF (18 atoms): 2,549 s on 8 vCPUs (AMD EPYC).", "ωB97X-D3(BJ) single points of a neutral and its cation, with the neutral's Hartree–Fock orbitals and G0W0 levels, in PySCF (18 atoms): 207 s on 8 vCPUs (Intel Xeon)."]}